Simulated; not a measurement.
{"formula": "Y5Mg4Al4", "space_group": "I4/m", "property": "optical response and colour of a metal", "method": {"name": "r²SCAN", "program": "dft", "known_error": "In our tests on 21 metals, its reflectance near 633 nm missed the measured one by 4 percentage points in the median, but by 19 to 28 in copper, TiN and AuAl₂, and in an earlier test by 38 in VN."}, "notes": ["The spectrum is that of independent particles, without local fields or spin–orbit coupling. The free electrons' damping isn't calculated, but taken as 0.1 eV. The transitions between bands are smeared by 0.1 eV, and their lifetimes, which would smooth peaks and dips, are left out.", "A reflectance is a flat surface's at normal incidence, and the colour is that of its mirror reflection in daylight. They and ε are means over polarisations. The film is free-standing and has that mean ε, and the sunlight is AM1.5G. The sphere is far smaller than the wavelength, and a value for a range is a mean over photon energy.", "The lowest plasmon is taken as the first energy at which ε₁ rises through zero with an ε₂ under 2, or under 5 if that zero is sharp. The strongest peak of energy loss can lie far higher. Over 8 eV ε₁ often grazes zero, so the plasmon can be many eV wide, and another zero could have counted. Its energy hasn't been tested against measurement."], "structure": {"cell": {"a": 12.022, "c": 4.483}, "sites": [["Y", "2a", 0, 0, 0], ["Y", "8h", 0.3016, 0.3737, 0], ["Mg", "8h", 0.1071, 0.5838, 0], ["Al", "8h", 0.0639, 0.2498, 0]], "relaxed_in": "r²SCAN", "starting_structure": "a calculated one from the Alexandria database"}, "values": {"unscreened_plasma_energy_of_free_electrons_eV": 2.2, "least_unscreened_plasma_energy_over_polarisations_eV": 2.13, "polarisation_of_plasmon_and_onset": "none, as they are those of the mean ε", "lowest_plasmon_eV": 12.64, "interband_onset_eV": null, "reflectance_percent": {"450 nm": 51, "550 nm": 51, "633 nm": 54, "650 nm": 55}, "permittivity_at_633_nm": {"ε1": -3.6, "ε2": 15}, "interband_ε2": {"0.5 eV": 74, "0.75 eV": 54, "1 eV": 47, "1.25 eV": 32, "1.5 eV": 20, "2 eV": 15, "3 eV": 11, "5 eV": 6.0}, "plasmonic_quality_−ε1/ε2_at_633_nm": 0.24, "colour_CIELAB": {"L*": 77, "a*": 1, "b*": 1, "C*": 2}, "sunlight_absorbed_by_an_opaque_piece_percent": 40, "daylight_through_a_10_nm_film_percent": 30, "width_of_hyperbolic_range_eV": 0.0, "absorption_of_a_small_sphere_in_water_um2_per_um3": {"400 to 700 nm": 20, "700 to 1350 nm": 5.7}, "mean_interband_ε2_from_800_to_2500_nm": 43}, "ground_state": {"method": "r²SCAN", "program": "dft", "energy_above_hull_meV_per_atom": 62, "magnetic_order": "none"}, "notes_on_the_results": {"notes": ["The free electrons' plasma energy is 2.20 eV (2.1 across c and 2.3 along c). The mean ε₁ first rises through zero at 0.16 eV, but with an ε₂ of 199 that is too damped to count as a plasmon. The lowest zero that is sharp, or has little loss, is the plasmon at 12.64 eV.", "The mean ε₂ of the transitions between bands is already over 1 at 0.3 eV, the lowest energy that is looked at, so no onset is given. A clear window, in which it stays under 1 just above the plasmon, is looked for only where the plasmon lies under 5 eV.", "At 633 nm, depending on the polarisation, it reflects 56% across c and 50% along c, a contrast of 7 points by the unrounded values.", "The absorption of a small sphere of it in water has no strong, clear peak between 0.5 and 5 eV, but rises to 87 μm² per μm³ by 5 eV. The sphere's plasmon needs ε₁ near −3.5 and a small ε₂.", "From 2.25 eV to 3.10 eV, ε₁ is negative for one polarisation and positive for another, and that is the widest of several such stretches. But to count as hyperbolic it has to be larger in size than ε₂ in both, and no such range is 0.05 eV wide. Within that stretch it comes nearest at 2.76 eV, where ε is −5.1 + 11i across c and 2.8 + 12i along c."]}, "run_times": {"this_property": ["r²SCAN single point with independent-particle optics (13 atoms, 180 k-points, 90-point k-mesh for the optics, 170 bands, k·p interpolation between the k-points): 95 s on 4 vCPUs (AMD EPYC)."]}}